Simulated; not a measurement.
{"property": "hyperfine couplings of a paramagnetic defect, as ESR and ENDOR would see them", "host": "silicon", "formula": "Si", "defect": "C on a site of Si next to an interstitial C", "symbol": "C_Si–C_i", "charge": -1, "spin_S": "1/2", "method": "Every coupling is calculated by DFT, and not measured, in the plane-wave PAW program VASP 6.6.1 (a patched build), with the tensors as in Szász, Hornos, Marsman and Gali (Phys. Rev. B 88, 075202). Each is under its method's name: the screened hybrid HSE06; DD-PBE0, an unscreened hybrid with a share of 1/ε∞ = 0.089 of exact exchange (with ε∞ from HSE06 in our DFT code); the meta-GGA r²SCAN; or the GGA PBEsol. With less exact exchange a trapped carrier tends to spread further. The cell has 216 sites, on r²SCAN's lattice from our DFT code, with the Γ point alone, a cutoff of 400 eV and the PAW files C and Si_GW. The starting structure and the spin came from an earlier search over sites, shapes and spins, in r²SCAN and HSE06 in our DFT code. HSE06 relaxed it at that spin, aiming at forces under 0.05 eV/Å. Each method was then made self-consistent at that one structure and spin, from HSE06's orbitals. To show the one k-point's error, which is probably smaller in the hybrids, PBEsol was also run on a 2×2×2 Monkhorst–Pack mesh. The contact term includes VASP's perturbative term for the core's polarisation at C, which VASP finds with a GGA's potential in every method. It leaves out the frozen core's polarisation at Si. The calculation is scalar-relativistic, with no spin–orbit coupling, and so has no g shift and no orbital term. It has no vibrations either. Nuclear spins, moments and abundances are from EasySpin's table, after Stone (IAEA INDC(NDS)-0658 and 0650).", "lab_check": "For nuclei other than transition-metal guests' own, the method passed its check against 73 measured couplings of 45 centres: HSE06's median error in a coupling's size was 7%, with 65 within 30%. DD-PBE0's was 7%, r²SCAN's 10% and PBEsol's 19%. HSE06's median error in 16 measured quadrupole couplings' sizes was 8%, and 58 of 71 centres had the point group of their source's model. Signs weren't checked, and many of the measured values were read from abstracts or from others' tables. Another 8 measured centres have no finished calculation.", "known_error": "In tests in HSE06 on a few centres, the largest coupling of the atom with the most spin changed by up to 7% in a cell twice as large (5 centres, in SiC, AlN, Si₃N₄ and HfO₂), by up to 3% with a higher cutoff and finer grids (9 centres), and by under 1% when relaxed further (10). In the first two of those tests, weaker couplings changed by up to 11% and 6%. All of those were at the Γ point. For five more centres in smaller cells of InGaZnO₄, In₂O₃ and ZnO, three of them at a mean-value point, the higher cutoff and finer grids changed none by over 4%. In narrower gaps the spin reaches further, and the errors are larger: for Se⁺ in Si, in PBEsol, 512 sites on a mesh changed the nearest Si's coupling by about 20%, and a weaker one by over a factor of two. Each PAW file was tested on a few small radicals or free ions, against all-electron X2C in PySCF in the same functional, with the coupling's operator by our own code. Each isotope below has VASP's error in a for the worst test with s-like spin, and for the worst with pure p or d spin, whose a comes from polarisation alone, where there was such a test. Those errors are percentages of the all-electron HSE06 value, and a positive one lies on the side away from zero. With p or d spin, much of r²SCAN's and PBEsol's difference from HSE06 in a is this error in the core's treatment, so b and the atoms' spins compare the functionals more fairly. The field gradients weren't tested in that way. Quadrupole couplings of B, Zn, Ga, Ge and In may be somewhat off. Searching 61 defects again, with three times the random moves, found a lower state at 7 of their 183 stable charges (4%).", "definitions": "Couplings are for H = S·A·I, with the state's whole spin S, and include the sign of the isotope's magnetic moment. The isotropic part a is the contact term. The axial part b is half of the dipolar principal value of largest size, so an axial tensor has a + 2b along its axis and a − b across it. At g = 2, 28.0 MHz splits a line by 1 mT. Vzz is the electric field gradient's principal value of largest size, and η is |Vxx − Vyy|/|Vzz|. In the methods other than HSE06, b and Vzz are from the principal values whose axes lie nearest to HSE06's. An atom's spin is the net spin, in electrons, of all the space that is nearer to it than to any other atom, so a vacancy's is shared among its neighbours. The parts by angular momentum are those within its PAW sphere, which misses much of a diffuse orbital and can take in some of a neighbour's. Places are in Å from the defect's middle. They and the axes are in the Cartesian frame of the primitive cell below. A small v is a vacancy.", "structure_in_HSE06": {"in_words": "One C lies 0.71 Å from a 4-fold site of Si, with 1 C at 1.44 Å and 2 Si at 1.89 Å. One C lies 0.72 Å from a 4-fold site of Si, with 1 C at 1.44 Å and 2 Si at 1.85 Å. Those two atoms are 1.44 Å apart.", "atoms_as_element_x_y_z_spin": ["C -0.01 -0.01 0.72 0.60", "C 0.01 0.01 -0.72 0.03", "Si -1.19 1.19 -1.47 0.04", "Si 1.19 -1.20 -1.47 0.04", "Si 1.21 1.21 1.50 0.01", "Si -1.23 -1.23 1.50 0.01"]}, "spin_on_all_atoms_by_element": {"HSE06": {"C": 0.63, "Si": 0.37}, "DD-PBE0": {"C": 0.57, "Si": 0.43}, "r²SCAN": {"C": 0.62, "Si": 0.38}, "PBEsol": {"C": 0.48, "Si": 0.52}, "PBEsol on the mesh": {"C": 0.52, "Si": 0.47}}, "isotopes": {"¹³C": {"I": "1/2", "γ/2π_MHz/T": 10.708, "natural_abundance_percent": 1.07, "tests_on_radicals": {"with s-like spin": {"all_electron_a_in_HSE06_MHz": 288, "VASP's_error_percent": {"HSE06": 1, "r²SCAN": 9, "PBEsol": 5}}, "with pure p spin": {"all_electron_a_in_HSE06_MHz": 83.2, "VASP's_error_percent": {"HSE06": 5, "r²SCAN": 40, "PBEsol": 19}}, "VASP's_error_in_b_in_HSE06_percent": 3}}, "²⁹Si": {"I": "1/2", "γ/2π_MHz/T": -8.465, "natural_abundance_percent": 4.6832, "tests_on_radicals": {"with s-like spin": {"all_electron_a_in_HSE06_MHz": -416, "VASP's_error_percent": {"HSE06": 1, "r²SCAN": -5, "PBEsol": 2}}, "with pure p spin": {"all_electron_a_in_HSE06_MHz": -145, "VASP's_error_percent": {"HSE06": 3, "r²SCAN": -15, "PBEsol": 8}}, "VASP's_error_in_b_in_HSE06_percent": -1}}}, "about_the_shells": "No symmetry was imposed on the runs. The approximate point group has those of the crystal's operations that keep the nearby atoms within 0.07 Å (0.2 Å in a flexible network, if its bonds match), and the main spins and their couplings within 15%, in HSE06 or on a mesh if one was run. Spins and tensors are averaged over it, since the supercell and its k-point often have less symmetry than the defect. Where they split like nuclei by more than that, the group found is too low. A shell is the nuclei of one element that lie about as far from the defect's middle and whose principal values match within about 5% of the largest, by symmetry or by chance. Its values are their mean, and its place, neighbours and axis are those of one of them. Only the defect's own atoms, those with the most spin and the most strongly coupled are given, and none that lies nearly as close to the defect's image in the next cell. The values are for one frozen structure, whose spin can be gathered on fewer atoms than ESR finds. A real centre that hops or tunnels between like distortions shows their average, and one on another of the host's sites may differ.", "approximate_point_group": "C2v", "shells": [{"nucleus": "¹³C", "count": 1, "role": "the defect's own and the one with the most spin in HSE06", "place_Å": "-0.01 -0.01 0.72", "neighbours": "1 C at 1.44 Å and 2 Si at 1.89 Å", "spin_on_each_atom": {"HSE06": 0.603, "DD-PBE0": 0.544, "r²SCAN": 0.593, "PBEsol": 0.448, "PBEsol on the mesh": 0.486}, "spin_in_its_sphere_in_HSE06": {"s": 0.02, "p": 0.303}, "isotropic_a_MHz": {"HSE06": 69.0, "DD-PBE0": 54.2, "r²SCAN": 119, "PBEsol": 42.2, "PBEsol on the mesh": 45.4}, "core's_part_of_a_in_HSE06_MHz": -64.5, "axial_b_MHz": {"HSE06": 54.3, "DD-PBE0": 50.0, "r²SCAN": 55.9, "PBEsol": 40.6, "PBEsol on the mesh": 43.9}, "principal_values_in_HSE06_MHz": [178, 15.7, 13.8], "axis_of_b_in_HSE06": "0.71 -0.71 0.00"}, {"nucleus": "¹³C", "count": 1, "role": "the defect's own", "place_Å": "0.01 0.01 -0.72", "from_the_nearest_atom_with_the_most_spin_Å": 1.44, "neighbours": "1 C at 1.44 Å and 2 Si at 1.85 Å", "spin_on_each_atom": {"HSE06": 0.027, "DD-PBE0": 0.029, "r²SCAN": 0.025, "PBEsol": 0.029, "PBEsol on the mesh": 0.038}, "spin_in_its_sphere_in_HSE06": {"s": -0.003, "p": 0.003}, "isotropic_a_MHz": {"HSE06": -21.3, "DD-PBE0": -17.0, "r²SCAN": -12.9, "PBEsol": -12.8, "PBEsol on the mesh": -13.2}, "core's_part_of_a_in_HSE06_MHz": -1.33, "axial_b_MHz": {"HSE06": 2.12, "DD-PBE0": 2.09, "r²SCAN": 1.5, "PBEsol": 1.66, "PBEsol on the mesh": 2.16}, "principal_values_in_HSE06_MHz": [-24.5, -22.5, -17.1], "axis_of_b_in_HSE06": "0.71 -0.71 0.00"}, {"nucleus": "²⁹Si", "count": 2, "place_Å": "-1.19 1.19 -1.47", "from_the_nearest_atom_with_the_most_spin_Å": 2.77, "neighbours": "1 C at 1.85 Å and 3 Si at 2.34 to 2.43 Å", "spin_on_each_atom": {"HSE06": 0.04, "DD-PBE0": 0.04, "r²SCAN": 0.041, "PBEsol": 0.037, "PBEsol on the mesh": 0.04}, "spin_in_its_sphere_in_HSE06": {"s": 0.014, "p": 0.016, "d": 0.002}, "isotropic_a_MHz": {"HSE06": -124, "DD-PBE0": -120, "r²SCAN": -126, "PBEsol": -114, "PBEsol on the mesh": -112}, "axial_b_MHz": {"HSE06": -5.64, "DD-PBE0": -5.27, "r²SCAN": -5.11, "PBEsol": -4.39, "PBEsol on the mesh": -5.21}, "principal_values_in_HSE06_MHz": [-135, -118, -118], "axis_of_b_in_HSE06": "0.57 -0.57 0.60"}, {"nucleus": "²⁹Si", "count": 4, "place_Å": "0.01 -2.74 2.80", "from_the_nearest_atom_with_the_most_spin_Å": 3.43, "neighbours": "4 Si at 2.34 to 2.36 Å", "spin_on_each_atom": {"HSE06": 0.026, "DD-PBE0": 0.028, "r²SCAN": 0.027, "PBEsol": 0.029, "PBEsol on the mesh": 0.028}, "spin_in_its_sphere_in_HSE06": {"s": 0.004, "p": 0.009}, "isotropic_a_MHz": {"HSE06": -32.6, "DD-PBE0": -30.8, "r²SCAN": -33.3, "PBEsol": -27.9, "PBEsol on the mesh": -27.6}, "axial_b_MHz": {"HSE06": -3.14, "DD-PBE0": -3.24, "r²SCAN": -3.29, "PBEsol": -3.3, "PBEsol on the mesh": -3.17}, "principal_values_in_HSE06_MHz": [-38.9, -29.8, -29.1], "axis_of_b_in_HSE06": "0.65 -0.48 0.58"}, {"nucleus": "²⁹Si", "count": 2, "place_Å": "-1.23 -1.23 1.50", "from_the_nearest_atom_with_the_most_spin_Å": 1.89, "neighbours": "1 C at 1.89 Å and 3 Si at 2.35 to 2.42 Å", "spin_on_each_atom": {"HSE06": 0.008, "DD-PBE0": 0.012, "r²SCAN": 0.003, "PBEsol": 0.017, "PBEsol on the mesh": 0.018}, "spin_in_its_sphere_in_HSE06": {"s": -0.004, "p": -0.012, "d": 0.011}, "isotropic_a_MHz": {"HSE06": 34.7, "DD-PBE0": 27.1, "r²SCAN": 33.7, "PBEsol": 19.5, "PBEsol on the mesh": 21.1}, "axial_b_MHz": {"HSE06": -0.79, "DD-PBE0": -0.52, "r²SCAN": -0.88, "PBEsol": -0.18, "PBEsol on the mesh": -0.19}, "principal_values_in_HSE06_MHz": [36.1, 34.9, 33.1], "axis_of_b_in_HSE06": "0.36 0.36 0.86"}, {"nucleus": "²⁹Si", "count": 4, "place_Å": "-4.10 -1.37 4.12", "from_the_nearest_atom_with_the_most_spin_Å": 5.49, "neighbours": "4 Si at 2.34 to 2.36 Å", "spin_on_each_atom": {"HSE06": 0.009, "DD-PBE0": 0.009, "r²SCAN": 0.009, "PBEsol": 0.009, "PBEsol on the mesh": 0.01}, "spin_in_its_sphere_in_HSE06": {"s": 0.001, "p": 0.002}, "isotropic_a_MHz": {"HSE06": -9.75, "DD-PBE0": -10.7, "r²SCAN": -10.5, "PBEsol": -11.9, "PBEsol on the mesh": -10.2}, "axial_b_MHz": {"HSE06": -0.91, "DD-PBE0": -0.92, "r²SCAN": -0.92, "PBEsol": -0.87, "PBEsol on the mesh": -1.07}, "principal_values_in_HSE06_MHz": [-11.6, -8.96, -8.72], "axis_of_b_in_HSE06": "0.63 0.57 -0.52"}, {"nucleus": "²⁹Si", "count": 4, "place_Å": "-0.01 -2.73 -2.77", "from_the_nearest_atom_with_the_most_spin_Å": 4.43, "neighbours": "4 Si at 2.34 to 2.35 Å", "spin_on_each_atom": {"HSE06": 0.013, "DD-PBE0": 0.014, "r²SCAN": 0.013, "PBEsol": 0.015, "PBEsol on the mesh": 0.015}, "spin_in_its_sphere_in_HSE06": {"s": 0.001, "p": 0.004}, "isotropic_a_MHz": {"HSE06": -6.86, "DD-PBE0": -5.97, "r²SCAN": -6.85, "PBEsol": -4.86, "PBEsol on the mesh": -5.54}, "axial_b_MHz": {"HSE06": -1.34, "DD-PBE0": -1.39, "r²SCAN": -1.37, "PBEsol": -1.39, "PBEsol on the mesh": -1.47}, "principal_values_in_HSE06_MHz": [-9.55, -5.61, -5.44], "axis_of_b_in_HSE06": "0.66 0.64 0.40"}, {"nucleus": "²⁹Si", "count": 4, "caution": "Some of these results are doubtful; see the notes after them.", "place_Å": "-1.37 -6.82 6.81", "from_the_nearest_atom_with_the_most_spin_Å": 9.24, "neighbours": "4 Si at 2.35 to 2.36 Å", "spin_on_each_atom": {"HSE06": 0.002, "DD-PBE0": 0.002, "r²SCAN": 0.002, "PBEsol": 0.003, "PBEsol on the mesh": 0.003}, "isotropic_a_MHz": {"HSE06": -4.42, "DD-PBE0": -5.42, "r²SCAN": -4.94, "PBEsol": -6.57, "PBEsol on the mesh": -2.36}, "axial_b_MHz": {"HSE06": -0.14, "DD-PBE0": -0.15, "r²SCAN": -0.16, "PBEsol": -0.13, "PBEsol on the mesh": -0.26}, "principal_values_in_HSE06_MHz": [-4.7, -4.35, -4.22], "axis_of_b_in_HSE06": "0.80 0.43 -0.41", "notes_on_the_results": {"caution": ["Between the one k-point and the mesh, PBEsol differs by over a third in this shell's largest hyperfine coupling, so every method is rough there."]}}], "agreement_between_methods": {"about": "Each is against HSE06. The overlap is 1 − Σ|s − s′|/Σ(|s| + |s′|) over all atoms, and is 1 where their spins are the same. The counts and the mean are over the shells above that have a principal value of 5 MHz or more in HSE06, and the mean is of the changes' sizes, in the principal value whose axis lies nearest to that of HSE06's largest.", "DD-PBE0": {"overlap_of_the_atoms'_spins": 0.94, "shells_with_the_same_sign_of_a": "7 of 7", "same_strongest_shell": true, "mean_change_in_the_largest_principal_value_percent": 11}, "r²SCAN": {"overlap_of_the_atoms'_spins": 0.97, "shells_with_the_same_sign_of_a": "7 of 7", "same_strongest_shell": true, "mean_change_in_the_largest_principal_value_percent": 12}, "PBEsol": {"overlap_of_the_atoms'_spins": 0.84, "shells_with_the_same_sign_of_a": "7 of 7", "same_strongest_shell": true, "mean_change_in_the_largest_principal_value_percent": 25}}, "host_crystal": {"space_group": "Fd-3m", "primitive_cell_Å": ["0.0000 2.7221 -2.7221", "-2.7221 -2.7221 0.0000", "0.0000 2.7221 2.7221"], "supercell_matrix": [[-3, -6, -3], [-3, 0, 3], [-3, 0, -3]], "nearest_image_Å": 16.3}, "run_times": ["a rough start in PBEsol or PBEsol+U, an HSE06 relaxation, and the couplings in HSE06 and then in the three other methods, and in PBEsol on a mesh, in VASP (217 atoms): 6,614 s on 32 vCPUs (AMD EPYC)."]}